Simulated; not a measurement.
{"formula": "SrNbO3", "space_group": "Pm-3m", "property": "dilute substitutional solute", "of": {"solute": "Al"}, "method": {"name": "r²SCAN supercell, relaxed in a fixed cell and corrected for its strain", "program": "dft", "known_error": "In pure non-magnetic metals, plain r²SCAN missed 22 measured heats of solution by 0.13 eV on average and up to 0.5, 32 changes of volume by 0.6 Å³ and up to 3.8, with transition metals' the worst, and 18 bindings with a vacancy by 0.07 eV and up to 0.2, and all three heats at saturation were 0.3 to 0.7 eV too high; no compound was checked."}, "notes": ["One atom of Al took the place of one of Nb or Sr or O in a supercell of 60 atoms that repeats every 9.9 Å, and the atoms were relaxed in the fixed cell. Each of three unlike sites was calculated.", "The remaining notes are on the crystal's structure and ground state.", "A measured crystal that otherwise matches it is reported with a distortion to a lower symmetry, which the calculated one lacks."], "structure": {"cell": {"a": 4.038}, "sites": [["Sr", "1a", 0, 0, 0], ["Nb", "1b", 0.5, 0.5, 0.5], ["O", "3c", 0, 0.5, 0.5]], "relaxed_in": "r²SCAN", "starting_structure": "a calculated one from the Materials Project"}, "values": {"replaces": "Nb", "heat_of_solution_from_its_element_eV": -1.71, "chemical_potential_of_the_replaced_atom_for_that_heat_from_its_element_eV": -0.12, "heat_of_solution_at_saturation_eV": 0.42, "change_of_volume_Å3_per_solute_atom": -10.4, "strongest_binding_with_a_neighbouring_vacancy_that_is_not_rare_at_that_chemical_potential_eV": null}, "ground_state": {"method": "r²SCAN", "program": "dft", "energy_above_hull_meV_per_atom": 4, "magnetic_order": "none"}, "notes_on_the_results": {"notes": ["With a vacancy of Nb at 4.04 Å, a check fails. It seems to shift the Fermi level of so small a supercell, which can make its energy far too high. So any figure below for the binding energy is only as calculated, and doesn't count as a value.", "Its heat of solution on Nb is −1.71 eV, counted from fcc Al (space group Fm-3m), so dissolving it gives off heat. That is for the growth of the host that favours the solute most, with a chemical potential, counted from the element at 0 K, of −0.12 eV for Nb, in equilibrium with solid Sr₄Nb₂O₉ from the Materials Project, solid Sr₇Nb₆O₂₁ from the Materials Project and solid SrNb₂O₄ from the Materials Project. The heat would be 3.34 eV on Sr and 6.57 eV on O, in the growth that favours each. At saturation the heat on Nb is 0.42 eV, with chemical potentials, counted from the elements at 0 K, of −2.13 eV for Al and −0.12 eV for Nb, in equilibrium with solid Sr₄Nb₂O₉ from the Materials Project, solid Sr₇Nb₆O₂₁ from the Materials Project, solid SrNb₂O₄ from the Materials Project and solid Sr₂AlNbO₆ from the Materials Project. The higher the heat at saturation, the less dissolves.", "With the Al on Nb, relaxing moves the nearest atoms: 6 O by 0.06 Å inwards on average. The Al stays on the site, and as nearest neighbours has 6 O at 1.96 Å. By the cell's stress and the host's bulk modulus, each atom of Al would shrink the crystal by 10.4 Å³, or 79% of a mean atom's volume. For the fixed cell's strain, 0.05 eV has been taken off its energy there. For a large misfit, larger cells changed the heats by up to 0.2 eV in our three tests, and may change them by more. One Sr lies 6.7 Å away, about as far as the supercell reaches, yet its bond to one O, which is 6.1 Å from the defect, goes from 3.07 to 2.97 Å. So the distortion may be that of the defect and its copies together, and a lone one's may differ. The solute is set against the supercell relaxed without it, which lies 0.14 eV under the undistorted crystal. This state has no moments, and no run started with one on the solute.", "On Sr the Al would change the volume by +0.1 Å³, ends 0.68 Å off the site, and has 2 O at 2.02 to 2.05 Å.", "Its binding energy with a vacancy of Nb at 4.04 Å is −0.29 eV, so they repel. There the Al, which is on Nb, moves 0.09 Å away from the empty site. With other neighbours it is −0.29 eV for O at 2.02 Å. Each is counted from the solute and the vacancy in cells of their own, with every cell corrected for its strain. A lone vacancy takes 1.15 eV on Nb and 1.80 eV on O, in the growth for which the heat of solution is given. A kind that takes over 0.3 eV more than the cheapest is rare, and its binding doesn't count. Each cell is also set against the host as that relaxes once the cell's defects are undone. Against the undistorted host, the binding of −0.29 eV would be −0.43 eV. The binding of −0.29 eV is counted from cells with net moments of 0.6 μB for the pair, 0.0 for the lone vacancy and 0.0 for the lone Al, which the real crystal may lack. In the cell that gives the binding of −0.29 eV, one Sr lies 6.7 Å away, about as far as the supercell reaches, yet its bond to one O, which is 4.5 Å from the defect, goes from 2.86 to 2.98 Å. So the distortion may be that of the defect and its copies together, and a lone one's may differ.", "With the Al on O, a check fails. One Sr lies 6.4 Å away, about as far as the supercell reaches, yet its bond to one O, which is 4.0 Å from the defect, goes from 2.86 to 3.18 Å. So the distortion may be that of the defect and its copies together, and a lone one's may differ. That bears only on a much dearer site's figure.", "No site between the atoms was calculated. Each cell was relaxed again after the Al, or a lone vacancy's neighbour, had been pushed 0.3 Å off its place, so that no symmetry could hold it. That lowered the cell's energy by 0.05 eV for the lone Al on Nb, 0.24 eV for the lone Al on Sr, 0.35 eV for the lone Al on O, 0.03 eV for the lone vacancy of Nb and 0.12 eV for the lone vacancy of O, and the results above are for those forms. A lower form may still have been missed. Zero-point motion and the entropy of vibrations are left out."]}, "run_times": {"this_property": ["Choice of a supercell: 2 s on 16 vCPUs (AMD EPYC).", "r²SCAN single point (5 atoms, 2,304 k-points): 15 s on 4 vCPUs (AMD EPYC).", "r²SCAN single point, 5 runs: from 32 s (59 atoms, 3×3×3 k-mesh, spin-polarised) to 3.7 min (59 atoms, 192 k-points, spin-polarised) on 16 vCPUs (AMD EPYC), summing to 8.1 min.", "r²SCAN single point, 2 runs (5 atoms, 2,304 k-points): 23 to 24 s each on 4 vCPUs (AMD EPYC).", "r²SCAN single point, 28 runs: from 31 s (60 atoms, 3×3×3 k-mesh, spin-polarised) to 9.5 min (59 atoms, 192 k-points, spin-polarised) on 16 vCPUs (AMD EPYC), summing to 81 min.", "r²SCAN relaxation in a fixed cell, 23 runs (3×3×3 k-mesh): from 16 s (60 atoms, 4 steps) to 3.6 min (59 atoms, spin-polarised, 8 steps) on 16 vCPUs (AMD EPYC), summing to 30 min.", "r²SCAN relaxation in a fixed cell, 5 runs (3×3×3 k-mesh): from 23 s (60 atoms, 5 steps) to 72 s (59 atoms, spin-polarised, 6 steps) on 16 vCPUs (AMD EPYC), summing to 3.4 min.", "Together these used 33 vCPU-hours.", "Its runs, timed or not, include those on the perfect crystal, but not any shared ones behind its elements' energies and its competing phases."]}}